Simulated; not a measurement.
{"formula": "La3CoGe3", "space_group": "C2/m", "property": "magnetic ground state among collinear orders", "method": {"name": "r²SCAN", "program": "dft", "known_error": "On metals of V to Ni other than oxides and halides in our tests, it told rightly whether a magnet has a net moment or is an antiferromagnet in 82 of 96, made strong magnets' net moments 14% too large on average, and gave moments to 13 of 22 that have no magnetic order. Its competing phases and elements may have used any of our builds. Put on one zero, their energies agreed within 0.13 meV per atom in nine of ten, but about one magnetic run in fifty ended in another state."}, "notes": ["The moments are spins alone, and a site's is that within a sphere whose radius is about 0.4 of its atom's shortest bond.", "A label such as La2 counts that element's sites, in the structure's order.", "r²SCAN puts the magnetic metals Cr, Fe and Co too low in energy beside many of their compounds, so one that has been made can seem unstable, most of all where that element is among its competing phases.", "Plain r²SCAN's moments in the antiferromagnetic metals that we tested were about right where the measured ones are large, but 1 to 2 μB too high where those are about 2 μB or less. Plain r²SCAN also gives moments, small or large, to many metals that have no magnetic order."], "caution": "Some of these results are doubtful; see the notes after them.", "structure": {"cell": {"a": 11.494, "b": 4.41, "c": 14.516, "beta": 111.27}, "sites": [["La", "4i", 0.0328, 0, 0.3874], ["La", "4i", 0.1027, 0, 0.9198], ["La", "4i", 0.2484, 0, 0.2281], ["Co", "4i", 0.2668, 0, 0.5917], ["Ge", "4i", 0.3377, 0, 0.4523], ["Ge", "4i", 0.3906, 0, 0.9239], ["Ge", "4i", 0.4453, 0, 0.757]], "relaxed_in": "r²SCAN", "starting_structure": "a calculated one from the Alexandria database"}, "values": {"magnetic_order": "antiferromagnetic", "kind_of_order_is_decided_in_this_method": true, "net_moment_μB_per_formula_unit": 0.0, "site_moments_μB": {"La2": [0.17, -0.17], "La3": [0.13, -0.13], "Co": [1.59, -1.59]}, "list_of_orders": [{"order": "the ground state's order (spins opposed in none of the Co–Co pairs at 3.37 Å, all at 5.73 Å and all at 11.10 Å)", "energy_meV_per_magnetic_atom": -23}, {"order": "spins opposed in none of the Co–Co pairs at 3.37 Å, all at 5.73 Å and none at 11.10 Å", "energy_meV_per_magnetic_atom": -8.8}, {"order": "spins opposed in none of the Co–Co pairs at 3.37 Å, none at 5.73 Å and all at 11.10 Å", "energy_meV_per_magnetic_atom": -1.5}, {"order": "parallel spins", "energy_meV_per_magnetic_atom": 0}, {"order": "spins opposed in all of the Co–Co pairs at 3.37 Å, all at 5.73 Å and all at 11.10 Å", "energy_meV_per_magnetic_atom": 2.1}]}, "ground_state": {"method": "r²SCAN", "program": "dft", "energy_above_hull_meV_per_atom": 58}, "notes_on_the_results": {"notes": ["By their coarse meshes of k-points, the list's energies can be several meV off.", "Spins are parallel out to 4.41 Å, and opposed in all of the Co–Co pairs at 5.73 Å and in all at 6.16 Å. The spins form alternating (100) layers, 5.4 Å apart.", "This is the lowest state found from 20 collinear starts. The list's distances and energies, per Co, are from rougher runs with fewer k-points, on one structure close to the final one. With the two compared states relaxed and with the full k-points, this state lies 21 meV per Co below parallel spins. The list leaves out further states, from +10.8 up."]}}